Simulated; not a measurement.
{"formula": "C14H15NO", "space_group": "P-1", "property": "Bader charges", "method": {"name": "r²SCAN+rVV10, with Bader's analysis of the density", "program": "our DFT code", "known_error": "In our tests on over 100 crystals, our DFT code's and VASP's mean charges of an element differed by 0.01 e in the median, and by about 0.3 e at most, in perchlorates, where our DFT code's match a calculation with all the electrons."}, "notes": ["Sites are numbered by element in the order of the structure's list, and are given only where an element's atoms differ by 0.05 e or more.", "A Bader charge is not an oxidation state: in a salt it's usually smaller, and in an alloy it also counts how the atoms share the space.", "Our own script averages the atoms' charges, and gives any maximum of the density on a bond between two like atoms of a non-metal or metalloid to those atoms.", "The remaining notes are on the crystal's structure and ground state.", "In a crystal of molecules, the gap in r²SCAN+rVV10 was typically 35 to 45% narrower than by G₀W₀ in our tests."], "structure": {"cell": {"a": 5.703, "b": 7.559, "c": 12.351, "alpha": 89.52, "beta": 86.86, "gamma": 88.01}, "sites": [["C", "2i", 0.0515, 0.2834, 0.091], ["C", "2i", 0.0742, 0.2747, 0.2031], ["C", "2i", 0.0875, 0.8161, 0.7315], ["C", "2i", 0.1317, 0.8024, 0.956], ["C", "2i", 0.1552, 0.8002, 0.0765], ["C", "2i", 0.2716, 0.9005, 0.7764], ["C", "2i", 0.2711, 0.7674, 0.2979], ["C", "2i", 0.2905, 0.8932, 0.8881], ["C", "2i", 0.2971, 0.3835, 0.6535], ["C", "2i", 0.3465, 0.282, 0.4592], ["C", "2i", 0.3484, 0.7738, 0.4027], ["C", "2i", 0.3724, 0.3938, 0.758], ["C", "2i", 0.4127, 0.6853, 0.2159], ["C", "2i", 0.4331, 0.2977, 0.5711], ["H", "2i", -0.0087, 0.7605, 0.1177], ["H", "2i", 0.0685, 0.8214, 0.6447], ["H", "2i", 0.102, 0.8276, 0.2809], ["H", "2i", 0.1283, 0.4444, 0.6356], ["H", "2i", 0.2199, 0.3391, 0.2375], ["H", "2i", 0.1887, 0.9341, 0.1043], ["H", "2i", 0.1981, 0.3742, 0.4476], ["H", "2i", 0.2656, 0.4769, 0.0655], ["H", "2i", 0.2354, 0.838, 0.4655], ["H", "2i", 0.2895, 0.1479, 0.4444], ["H", "2i", 0.2647, 0.4629, 0.8204], ["H", "2i", 0.397, 0.9728, 0.7257], ["H", "2i", 0.4321, 0.9608, 0.9238], ["H", "2i", 0.4905, 0.6868, 0.0557], ["H", "2i", 0.4834, 0.3104, 0.3969], ["O", "2i", 0.2074, 0.3716, 0.0258], ["N", "2i", 0.3455, 0.6762, 0.1075]], "relaxed_in": "r²SCAN+rVV10", "starting_structure": "a measured one from the Crystallography Open Database"}, "values": {"mean_charges_e": {"C": 0.06, "H": 0.11, "O": -1.24, "N": -1.19}, "charges_of_unlike_sites_e": {"C1": 0.54, "C2": -0.04, "C3": -0.04, "C4": -0.01, "C5": 0.34, "C6": -0.03, "C7": -0.05, "C8": -0.05, "C9": -0.04, "C10": -0.02, "C11": -0.05, "C12": -0.04, "C13": 0.33, "C14": 0.0, "H1": 0.05, "H2": 0.03, "H3": 0.06, "H4": 0.04, "H5": 0.06, "H6": 0.03, "H7": 0.01, "H8": 0.62, "H9": 0.02, "H10": 0.01, "H11": 0.07, "H12": 0.07, "H13": 0.03, "H14": 0.44, "H15": 0.04}, "mean_basin_volumes_Å3": {"C": 10.3, "H": 6.0, "O": 15.4, "N": 12.0}}, "ground_state": {"method": "r²SCAN+rVV10", "program": "our DFT code", "energy_above_hull_meV_per_atom": 143, "magnetic_order": "none"}, "notes_on_the_results": {"notes": ["The remaining notes are on the crystal's structure and ground state.", "Its volume ends 8% smaller than in the measured structure from which it began. The calculation leaves out thermal and zero-point expansion."]}, "run_times": {"this_property": ["Our DFT code, r²SCAN+rVV10 single point with Bader charges (62 atoms, 80 k-points): 55 s on 16 vCPUs (Intel Xeon)."]}}